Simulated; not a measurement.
{"formula": "Y5Al3C4", "space_group": "P4/mbm", "property": "electron–phonon coupling and superconductivity", "method": {"name": "Harmonic phonons and their coupling to the electrons by linear response in r²SCAN, without spin–orbit coupling, and then the isotropic Eliashberg equations, with an assumed μ* of 0.13, the conventional value (arXiv:cond-mat/9604124), which we take at the phonons' root mean square energy", "program": "dft", "known_error": "In our tests on 39 superconductors it gave 0.3 to 5.5 times the measured transition temperature, and typically 1.3 times, on 20 its λ was typically 1.5 times the value inferred from experiment, and a few metals that hardly superconduct, or don't, got transitions of up to 12 K."}, "notes": ["The mesh of phonons stands for a supercell 13 Å wide. The electrons' smearing of 0.4 eV, with which the phonons were calculated, can hide a weak charge-density wave. For the sums over the Fermi surface, the phonons and their coupling were interpolated onto a much denser mesh.", "Our own script gets the gap at 0 K, which is Δ and not 2Δ, from the isotropic transition by Mitrović's fit, the coherence length from that gap, and the penetration depth from λ and the plasma energy, as means over directions for a crystal without defects."], "structure": {"cell": {"a": 10.904, "c": 3.514}, "sites": [["Y", "2c", 0, 0.5, 0.5], ["Y", "8i", 0.0504, 0.2293, 0], ["Al", "2b", 0, 0, 0.5], ["Al", "4h", 0.2043, 0.7043, 0.5], ["C", "4g", 0.1329, 0.6329, 0], ["C", "4h", 0.3378, 0.8378, 0.5]], "relaxed_in": "r²SCAN", "starting_structure": "a calculated one from the Materials Project"}, "values": {"electron_phonon_coupling_lambda": 0.44, "lambda_by_the_element_that_moves": {"Y": 0.2, "Al": 0.13, "C": 0.11}, "three_lowest_branches_share_of_lambda_percent": 6, "most_strongly_coupled_share_of_the_zone_that_gives_half_of_lambda_percent": 42, "superconducting_temperature_K": 0.92, "superconducting_temperature_at_other_mu_star_K": {"0.10": 1.9, "0.16": 0.37}, "superconducting_temperature_anisotropic_K": 1.2, "superconducting_temperature_by_mcmillans_formula_K": 1.1, "superconducting_temperature_by_allen_and_dynes_formula_K": 1.1, "superconducting_gap_meV": 0.14, "gap_spread_percent": 62, "london_penetration_depth_nm": 100, "coherence_length_nm": 320, "sommerfeld_coefficient_with_phonon_enhancement_mJ_per_K2_per_mol_of_formula_units": 15, "states_of_both_spins_at_fermi_level_per_eV_per_atom": 0.36, "plasma_energy_eV": 2.3, "root_mean_square_fermi_speed_1e6_m_per_s": 0.31, "coupling_weighted_logarithmic_mean_phonon_energy_meV": 27, "coupling_weighted_root_mean_square_phonon_energy_meV": 35, "lambda_times_mean_square_phonon_energy_meV2": 550, "phonon_energy_below_which_half_of_lambda_lies_meV": 26, "highest_phonon_energy_meV": 74}, "ground_state": {"method": "r²SCAN", "program": "dft", "energy_above_hull_meV_per_atom": 10, "magnetic_order": "none"}, "notes_on_the_results": {"notes": ["The anisotropic transition temperature is from equations that let the gap vary over the Fermi surface, and follow the density of states away from the Fermi level. At a quarter of that temperature, the middle 90% of the states at the Fermi level have gaps of 0.11 to 0.22 meV, a spread of 62% of their mean.", "With an eighth of the points on the mesh for the Fermi surface, λ comes out 2% lower, and the transition 0.1 K lower. The full mesh's density of states is within 3% of the converged one. The phonons' own mesh wasn't refined. At q = (0.5, 0, 0), q = (0.5, 0, 0.5), q = (0.5, 0.5, 0) and q = (0.5, 0.5, 0.5) in the reciprocal axes of the cell that is given, where a distortion would double the primitive cell, the phonons are merely interpolated, so an instability there could be missed."]}, "run_times": {"this_property": ["r²SCAN single point (24 atoms, 32 k-points): 19 s on 4 vCPUs (Intel Xeon).", "r²SCAN single point (24 atoms, 224 k-points): 7 s on 16 vCPUs (AMD EPYC).", "r²SCAN relaxation (24 atoms, 108 k-points, 4 steps): 8 s on 16 vCPUs (AMD EPYC).", "r²SCAN DFPT electron–phonon coupling with its ground state, Boltzmann resistivity and Eliashberg equations (24 atoms, 108 k-points, 4-point q-mesh, 2,048-point fine k- and q-mesh): 95 min on 60 vCPUs (Intel Xeon).", "Together these used 95 vCPU-hours."]}}